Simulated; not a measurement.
{"material": "amorphous SiO₂/largely crystalline HfO₂ with an oxide layer of 50% Be and 50% Nb", "family": "dipole layers between amorphous silica and largely crystalline hafnia", "design": {"dopant": "Nb", "codopant": "Be", "share": 50}, "added_cations_1e14_per_cm2": {"Be": 3.63, "Nb": 3.63}, "method": "Learned potentials made this structure. NEP89 quenched the two films, and PET-MAD relaxed them, and then, with every mass set to 25 u, melted the middle of the stack at 5000 K, held it at 3200 K for 4.5 ps, cooled it to 1400 K in 9 ps and then to 100 K, and relaxed it. r²SCAN at 500 eV (PAW, Γ point, dipole correction) then relaxed it for up to 12 steps, towards 0.12 eV/Å. Atoms tagged 0 stayed where the potentials put them, and those tagged 2 moved as one body. The undoped stacks' and crystalline oxides' values were calculated beforehand in the DFT code, with the same PAW files. A threshold shift is the vacuum step of a blank, which is the same stack with a layer of HfO₂, less this stack's.", "check_against_measurements": "This method missed its check: for six elements, differences between mean shifts were 0.32 V off, where 0.25 was allowed and predicting no change gives 0.44. That supports a large change's direction, and not its size. The other quantities are unchecked. No measured shift was compared for Be. No measured shift was compared for Nb.", "limits": "There is no silicon channel, gate metal or fixed charge, and the layer was put at the interface by hand. The potentials have no explicit long-range electrostatics. PET-MAD's energies favour large dipoles more than r²SCAN's do, so it probably exaggerates differences between layers. The slab's free faces can set its gap. The melt's height is fixed by an assumed volume for each oxide, which the added thickness mostly repeats.", "note": "This is one small glass. Its step scatters from glass to glass by 0.6 to 1.2 V, depending on the layer, so only the mean of many is a prediction. A state's shares are as the DFT code divides it among the atoms, and another division would give other shares.", "zero_of_the_shifts": "The blank only adds HfO₂ to HfO₂, which should shift nothing, yet its vacuum step lies 0.26 ± 0.05 V from that of the stack with no layer, for an unknown cause. So the zero of these shifts is unsure by about that much, and those from the blank were mostly more negative than the measured ones. This layer's mean shift is negative from the blank and positive from the stack with no layer, so the calculation doesn't show which way it moves a threshold.", "threshold_shift_of_all_cells_V": {"mean": -0.103, "standard_error": 0.074, "cells": 126, "mean_from_the_stack_with_no_layer": 0.166}, "r2SCAN": {"vacuum_step_hafnia_less_silica_eV": -1.271, "slab_gap_eV": 3.379, "highest_filled_state_shares": {"O": 0.94, "Si": 0.0, "Hf": 0.04, "Be": 0.01, "Nb": 0.0}, "lowest_empty_state_shares": {"O": 0.32, "Si": 0.01, "Hf": 0.07, "Be": 0.0, "Nb": 0.6}, "threshold_shift_V": 0.1, "largest_force_left_eV_per_angstrom": 0.097, "dopants": {"Be": {"effective_coordination_number": 3.23, "oxygen_bond_angstrom": 1.571, "share_of_its_oxygens_on_Si": 0.17, "share_of_its_oxygens_on_Hf": 0.75}, "Nb": {"effective_coordination_number": 4.62, "oxygen_bond_angstrom": 1.924, "share_of_its_oxygens_on_Si": 0.28, "share_of_its_oxygens_on_Hf": 0.61}}, "Si_O_Si_bridges": 44, "oxygens_on_one_Si": 8, "O_O_bonds": 0}, "structure_from_the_learned_potentials": {"cell_angstrom": [10.5, 10.5, 28.0], "elements": "O O O O O Si Si O O O O O O O Si O O Si O O O Si Si Si Si O O Si O O O Si O Si O O O O O O O Si O O O Si O Si O O Si Si O O Si O Si O O Si Si O O O Si O Si O O Si O Si Hf Hf Hf Hf Hf O O O O Hf O O Hf O Hf Hf Hf O O O O Hf O Hf O O O O O O O O O O O O O O O Hf Hf O Hf O Hf O O O Hf O Hf O O O O Hf O Hf O Hf Hf Hf O O O O O O O O O Hf O O O Be Nb Be Nb Be O Nb O Be O O Nb O O O O O O O", "tags": "1110111100111110000111101000101100000110110110000100000100101100011000012121212121222121221112221112222122112112122122121111221111112122122122111111111111111111111111", "positions_angstrom": [[10.411, 6.136, 14.716], [2.655, 7.684, 10.341], [1.862, 4.742, 9.973], [6.349, 4.383, 5.573], [6.904, 8.918, 9.158], [3.528, 6.958, 11.521], [1.261, 5.12, 11.467], [4.909, 6.287, 11.013], [3.03, 7.819, 5.925], [0.044, 4.913, 8.303], [10.354, 0.3, 9.793], [2.077, 1.879, 13.764], [7.733, 9.712, 11.63], [7.135, 4.79, 10.994], [3.538, 1.188, 13.571], [4.617, 9.996, 6.094], [5.6, 1.878, 5.579], [1.66, 4.864, 8.36], [2.139, 3.711, 7.327], [10.349, 5.945, 11.683], [7.495, 7.25, 11.088], [7.635, 3.299, 10.64], [2.527, 8.892, 9.267], [7.954, 4.515, 5.837], [6.439, 6.14, 10.528], [3.749, 8.804, 8.274], [10.024, 2.492, 7.259], [2.183, 3.877, 5.706], [6.421, 2.625, 9.828], [4.959, 3.397, 7.652], [7.568, 7.088, 13.742], [0.723, 2.521, 13.211], [3.728, 3.622, 5.276], [8.817, 10.15, 5.973], [9.662, 0.844, 5.242], [1.021, 2.878, 5.111], [1.15, 9.013, 8.272], [4.041, 1.251, 12.03], [6.408, 6.325, 8.926], [2.187, 6.271, 7.764], [1.019, 3.835, 12.385], [3.174, 1.184, 10.662], [5.723, 0.973, 8.052], [9.385, 8.5, 9.723], [2.914, 10.214, 10.095], [6.803, 7.678, 8.124], [1.872, 5.429, 5.298], [10.202, 9.527, 8.756], [5.679, 7.827, 6.955], [4.554, 1.756, 14.663], [5.149, 3.364, 6.025], [10.038, 2.383, 5.631], [9.385, 9.998, 7.474], [8.171, 4.303, 7.452], [5.798, 0.552, 6.47], [3.875, 2.136, 9.585], [9.48, 3.697, 8.201], [8.848, 3.365, 5.091], [10.206, 1.515, 12.359], [4.233, 8.568, 6.76], [7.923, 8.68, 10.423], [8.98, 3.266, 9.7], [7.244, 10.468, 6.09], [8.555, 5.945, 5.32], [9.135, 7.288, 6.04], [2.496, 5.9, 12.157], [5.263, 2.31, 8.803], [8.223, 7.359, 7.399], [0.26, 7.228, 6.218], [1.817, 6.752, 6.253], [8.934, 8.699, 5.238], [0.493, 0.567, 11.259], [0.895, 1.443, 22.473], [5.297, 5.089, 18.808], [3.49, 3.194, 21.388], [1.035, 7.084, 16.125], [8.738, 6.693, 21.365], [3.609, 3.388, 19.254], [2.373, 4.942, 21.092], [8.273, 4.71, 13.809], [7.618, 4.944, 21.08], [2.546, 3.941, 17.513], [4.861, 3.198, 22.861], [7.303, 10.188, 22.898], [6.155, 1.442, 22.484], [8.86, 9.749, 18.938], [3.491, 6.695, 21.385], [5.883, 9.952, 16.276], [8.736, 10.193, 21.364], [2.047, 3.191, 22.909], [3.964, 5.34, 17.299], [7.37, 2.948, 15.332], [8.882, 3.123, 19.267], [6.155, 4.943, 22.482], [10.105, 3.193, 22.84], [0.899, 4.941, 22.475], [8.159, 0.554, 14.16], [5.873, 9.237, 14.413], [9.972, 8.019, 17.072], [4.9, 1.45, 20.903], [4.9, 8.444, 20.901], [7.304, 6.694, 22.896], [2.046, 6.694, 22.902], [3.819, 10.293, 19.209], [7.619, 8.443, 21.077], [10.147, 1.447, 20.883], [6.15, 3.111, 19.04], [1.034, 5.441, 17.388], [10.148, 8.447, 20.885], [4.016, 9.02, 16.348], [3.462, 2.068, 17.13], [6.157, 8.441, 22.48], [7.53, 2.903, 17.54], [7.303, 3.194, 22.898], [0.899, 8.444, 22.472], [3.864, 6.681, 19.359], [3.488, 10.196, 21.384], [4.859, 10.196, 22.856], [9.313, 6.762, 19.174], [2.045, 10.194, 22.906], [3.923, 8.433, 18.438], [2.962, 6.697, 15.358], [4.67, 1.662, 18.729], [6.115, 1.168, 17.354], [10.106, 6.694, 22.839], [4.859, 6.695, 22.861], [7.451, 6.71, 16.273], [7.779, 7.729, 17.902], [0.873, 3.172, 18.504], [0.244, 8.617, 18.829], [5.26, 5.434, 14.773], [9.975, 4.847, 18.593], [8.736, 3.194, 21.365], [10.36, 1.538, 18.824], [2.372, 1.446, 21.09], [10.148, 4.942, 20.887], [8.829, 4.444, 17.104], [2.374, 8.447, 21.092], [4.898, 4.948, 20.902], [0.958, 10.441, 18.77], [10.103, 10.199, 22.838], [7.619, 1.443, 21.087], [1.481, 8.484, 14.523], [7.7, 9.14, 13.537], [10.176, 2.797, 14.433], [1.68, 1.673, 10.965], [9.006, 1.335, 17.349], [8.534, 10.384, 17.514], [6.958, 5.195, 15.318], [3.763, 2.572, 15.671], [3.462, 8.417, 14.517], [0.569, 8.95, 13.282], [5.899, 8.709, 17.925], [8.395, 2.36, 13.881], [7.812, 9.482, 16.512], [3.857, 5.338, 15.622], [3.961, 7.878, 12.778], [6.262, 4.413, 16.964], [9.283, 6.324, 13.3], [7.794, 2.588, 12.084], [9.635, 8.343, 13.352], [0.934, 9.765, 12.063], [3.262, 10.163, 13.952], [1.949, 8.037, 17.86], [3.029, 3.932, 15.541], [6.713, 6.398, 18.908]]}, "structure_after_r2SCAN": {"cell_angstrom": [10.5, 10.5, 28.0], "elements": "O O O O O Si Si O O O O O O O Si O O Si O O O Si Si Si Si O O Si O O O Si O Si O O O O O O O Si O O O Si O Si O O Si Si O O Si O Si O O Si Si O O O Si O Si O O Si O Si Hf Hf Hf Hf Hf O O O O Hf O O Hf O Hf Hf Hf O O O O Hf O Hf O O O O O O O O O O O O O O O Hf Hf O Hf O Hf O O O Hf O Hf O O O O Hf O Hf O Hf Hf Hf O O O O O O O O O Hf O O O Be Nb Be Nb Be O Nb O Be O O Nb O O O O O O O", "tags": "1110111100111110000111101000101100000110110110000100000100101100011000012121212121222121221112221112222122112112122122121111221111112122122122111111111111111111111111", "positions_angstrom": [[10.7, 6.24, 14.618], [2.654, 7.662, 10.309], [1.907, 4.732, 9.96], [6.349, 4.383, 5.573], [6.911, 8.914, 9.171], [3.575, 6.961, 11.467], [1.338, 5.162, 11.442], [4.92, 6.231, 10.963], [3.03, 7.819, 5.925], [0.044, 4.913, 8.303], [10.322, 0.319, 9.77], [2.142, 1.98, 13.685], [7.816, 9.682, 11.676], [7.174, 4.79, 10.935], [3.623, 1.341, 13.442], [4.617, 9.996, 6.094], [5.6, 1.878, 5.579], [1.66, 4.864, 8.36], [2.139, 3.711, 7.327], [10.495, 6.102, 11.595], [7.484, 7.25, 11.081], [7.613, 3.288, 10.602], [2.522, 8.894, 9.261], [7.954, 4.515, 5.837], [6.454, 6.135, 10.497], [3.749, 8.804, 8.274], [10.024, 2.492, 7.259], [2.183, 3.877, 5.706], [6.362, 2.617, 9.864], [4.959, 3.397, 7.652], [7.746, 7.127, 13.76], [0.75, 2.571, 13.185], [3.728, 3.622, 5.276], [8.817, 10.15, 5.973], [9.662, 0.844, 5.242], [1.021, 2.878, 5.111], [1.15, 9.013, 8.272], [4.053, 1.394, 11.885], [6.415, 6.32, 8.903], [2.187, 6.271, 7.764], [0.942, 3.913, 12.358], [3.13, 1.225, 10.573], [5.723, 0.973, 8.052], [9.394, 8.493, 9.725], [2.881, 10.221, 10.084], [6.803, 7.678, 8.124], [1.872, 5.429, 5.298], [10.202, 9.527, 8.756], [5.679, 7.827, 6.955], [4.676, 1.97, 14.461], [5.149, 3.364, 6.025], [10.038, 2.383, 5.631], [9.385, 9.998, 7.474], [8.171, 4.303, 7.452], [5.798, 0.552, 6.47], [3.789, 2.127, 9.444], [9.48, 3.697, 8.201], [8.848, 3.365, 5.091], [10.212, 1.572, 12.34], [4.233, 8.568, 6.76], [7.936, 8.672, 10.434], [8.961, 3.22, 9.676], [7.244, 10.468, 6.09], [8.555, 5.945, 5.32], [9.135, 7.288, 6.04], [2.597, 5.88, 12.153], [5.235, 2.304, 8.787], [8.223, 7.359, 7.399], [0.26, 7.228, 6.218], [1.817, 6.752, 6.253], [8.934, 8.699, 5.238], [0.48, 0.628, 11.216], [1.037, 1.675, 22.296], [5.47, 5.334, 18.657], [3.631, 3.425, 21.211], [1.278, 7.355, 15.986], [8.88, 6.925, 21.188], [3.738, 3.612, 19.084], [2.515, 5.174, 20.916], [8.524, 4.814, 13.695], [7.76, 5.176, 20.903], [2.717, 4.172, 17.322], [5.002, 3.429, 22.685], [7.444, 10.419, 22.721], [6.296, 1.673, 22.307], [8.968, 9.892, 18.687], [3.632, 6.927, 21.208], [6.025, 10.176, 16.156], [8.878, 10.425, 21.187], [2.188, 3.422, 22.732], [4.161, 5.538, 17.123], [7.416, 3.167, 15.213], [9.04, 3.352, 19.088], [6.297, 5.175, 22.305], [10.246, 3.424, 22.663], [1.041, 5.172, 22.298], [8.031, 0.683, 14.143], [5.897, 9.177, 14.352], [10.19, 8.265, 16.872], [5.041, 1.681, 20.726], [5.042, 8.675, 20.724], [7.445, 6.925, 22.719], [2.187, 6.925, 22.725], [3.953, 10.547, 19.055], [7.761, 8.674, 20.9], [10.289, 1.678, 20.706], [6.295, 3.329, 18.901], [1.24, 5.687, 17.263], [10.289, 8.679, 20.708], [4.159, 9.314, 16.277], [3.669, 2.313, 16.932], [6.298, 8.672, 22.303], [7.673, 3.123, 17.405], [7.445, 3.426, 22.721], [1.04, 8.676, 22.296], [4.02, 6.904, 19.182], [3.63, 10.428, 21.208], [5.001, 10.428, 22.68], [9.488, 6.981, 18.982], [2.186, 10.425, 22.729], [4.104, 8.686, 18.316], [3.248, 6.94, 15.24], [4.813, 1.905, 18.561], [6.283, 1.379, 17.212], [10.248, 6.926, 22.662], [5.001, 6.926, 22.684], [7.656, 6.909, 16.218], [7.933, 7.974, 17.81], [1.035, 3.374, 18.283], [0.408, 8.828, 18.654], [5.484, 5.601, 14.642], [10.156, 5.068, 18.382], [8.878, 3.426, 21.188], [10.499, 1.772, 18.629], [2.513, 1.677, 20.913], [10.289, 5.173, 20.71], [9.034, 4.62, 16.895], [2.516, 8.678, 20.915], [5.039, 5.18, 20.725], [1.073, 10.668, 18.639], [10.245, 10.431, 22.662], [7.76, 1.674, 20.91], [1.706, 8.666, 14.438], [7.852, 9.184, 13.603], [10.228, 2.785, 14.437], [1.643, 1.741, 10.884], [9.138, 1.524, 17.167], [8.711, 10.556, 17.261], [7.187, 5.425, 15.188], [3.934, 2.817, 15.474], [3.809, 8.593, 14.388], [0.733, 9.069, 13.279], [6.084, 8.999, 17.808], [8.437, 2.454, 13.831], [7.965, 9.645, 16.25], [4.08, 5.541, 15.468], [4.047, 7.987, 12.61], [6.494, 4.699, 16.884], [9.522, 6.418, 13.26], [7.795, 2.618, 12.057], [9.78, 8.458, 13.396], [0.977, 9.851, 12.016], [3.439, 10.307, 13.811], [2.132, 8.27, 17.745], [3.2, 4.172, 15.34], [6.851, 6.681, 18.832]]}, "run_times": ["melt and quench of 2 cells with the learned potential PET-MAD, 64 runs (166 atoms): 3,505 to 8,430 s each on 4 vCPUs (AMD EPYC).", "r²SCAN relaxation, 128 runs (166 atoms): 115 to 928 s each on 16 vCPUs (AMD EPYC, Intel Xeon).", "HSE06 single point, 4 runs (166 atoms): 408 to 660 s each on 16 vCPUs (AMD EPYC, Intel Xeon)."]}